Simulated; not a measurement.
{"formula": "Sr2InS4", "space_group": "P-1", "property": "band gap under pressure", "method": {"name": "r²SCAN+rVV10, from cells of slightly less and more volume with the shape and atoms relaxed, at 0 K", "program": "dft", "known_error": "In our tests of r²SCAN on nine mostly stiff crystals without moments, the gap's dE/d ln V was on average 1.0 eV from the measured one and its dE/dP 7 meV per GPa, though a soft crystal's error per GPa can be many times that."}, "notes": ["The remaining notes are on the crystal's structure and ground state.", "The gap in r²SCAN+rVV10 is typically 20 to 30% too narrow, by our tests."], "structure": {"cell": {"a": 5.931, "b": 9.627, "c": 12.703, "alpha": 104.1, "beta": 90.37, "gamma": 90.69}, "sites": [["Sr", "2i", 0.2405, 0.0827, 0.3755], ["Sr", "2i", 0.2527, 0.6223, 0.4789], ["Sr", "2i", 0.2561, 0.4252, 0.108], ["Sr", "2i", 0.2593, 0.884, 0.8438], ["In", "2i", 0.1689, 0.8043, 0.1067], ["In", "2i", 0.3148, 0.2115, 0.6975], ["S", "2i", 0.072, 0.3571, 0.3105], ["S", "2i", 0.2423, 0.3339, 0.5587], ["S", "2i", 0.2441, 0.0532, 0.1157], ["S", "2i", 0.2458, 0.6199, 0.9445], ["S", "2i", 0.2532, 0.2109, 0.8871], ["S", "2i", 0.2595, 0.9508, 0.6078], ["S", "2i", 0.2593, 0.7444, 0.2806], ["S", "2i", 0.4279, 0.3566, 0.3103]], "relaxed_in": "r²SCAN+rVV10", "starting_structure": "a guess, made by putting other elements into another crystal's structure, and relaxing or resizing it with learned potentials"}, "values": {"gap_slope_with_pressure_meV_per_GPa": -43.7, "gap_slope_with_log_volume_eV": 1.79, "least_direct_gap_slope_with_log_volume_eV": 1.78, "hydrostatic_bulk_modulus_GPa": 41.0}, "ground_state": {"method": "r²SCAN+rVV10", "program": "dft", "energy_above_hull_meV_per_atom": 34, "band_gap_eV": 1.97, "magnetic_order": "none"}, "notes_on_the_results": {"notes": ["With 2% less and more volume (steps of 0.02 in ln V), and the shape and atoms relaxed, the pressure changes by +0.87 and −0.77 GPa, which is a bulk modulus of 41.0 GPa. Each 1% of volume changes a by 0.32%, b by 0.34% and c by 0.30%, and the angles too.", "The r²SCAN+rVV10 gap changes by −34 meV when squeezed and by +38 meV when stretched, so dE/d ln V is 1.79 eV and dE/dP is −43.7 meV per GPa.", "The gap stays direct, so the least direct gap has nearly the same slope."]}, "run_times": {"this_property": ["r²SCAN+rVV10 relaxation in a fixed cell, 9 runs (28 atoms, 64 k-points): from 29 s (3 steps) to 2.1 min (5 steps) on 16 vCPUs, summing to 10 min.", "r²SCAN+rVV10 single point with band energies, 3 runs (28 atoms, 16 k-points): from 11 s to 43 s (both of those: bands at 46 k-points) on 16 vCPUs, summing to 71 s.", "Together these used 3.0 vCPU-hours."]}}